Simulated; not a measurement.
{"title": "an adsorbed IrF taking F from the terrace, and leaving as IrF₂, on Ir(111) with 4 F on the cell's terrace", "sort": "a metal adatom's uptake of a ligand, and its desorption", "process": "chemical etching, by neutral molecules or atoms in a vacuum, with no ions, light or solvent", "equation": "*IrF + *F → IrF₂(g)", "notation": "A star marks an atom or group that is bound to the metal, and (g) one molecule in the gas. The adatom is written with every ligand that touches it, whether or not that also touches the terrace.", "surface": "Ir(111), with one Ir adatom as *IrF, and 4 further F on the terrace in each cell (3.9 per nm²). A learned potential relaxed 240 arrangements, and DFT 3 of the lowest that have just those ligands on the adatom, a further F near it and a whole terrace. The lowest that kept those ligands and the terrace in DFT began the search for paths. But the energies count from a form that r²SCAN+rVV10 puts about 0.10 eV lower. It came from a later check, which compared the minima that DFT had already met with any new ones that a learned potential proposed and DFT relaxed, with the further F at any distance. Another may be lower still.", "series": [{"series": "A metal's adatom takes a ligand from the terrace and desorbs (the element that it takes: F; the atoms of that element that it already has: 1; its other ligands, which are O atoms: 0; the atoms of that element on the cell's terrace: 4)", "what_changes": "the metal and its face", "here": "Ir on Ir(111)"}, {"series": "A metal's adatom takes a ligand from the terrace and desorbs (the metal and its face: Ir on Ir(111); the atoms of that element that it already has: 1; its other ligands, which are O atoms: 0; the atoms of that element on the cell's terrace: 4)", "what_changes": "the element that it takes", "here": "F"}, {"series": "A metal's adatom takes a ligand from the terrace and desorbs (the metal and its face: Ir on Ir(111); the element that it takes: F; its other ligands, which are O atoms: 0; the atoms of that element on the cell's terrace: 4)", "what_changes": "the atoms of that element that it already has", "here": 1}, {"series": "A metal's adatom takes a ligand from the terrace and desorbs (the metal and its face: Ir on Ir(111); the element that it takes: F; the atoms of that element that it already has: 1; its other ligands, which are O atoms: 0)", "what_changes": "the atoms of that element on the cell's terrace", "here": 4}], "method": {"slab": "The slab was cut from the bulk crystal, with 4 atomic layers. The lowest 2 are held at the bulk's places. For this record DFT relaxed all but the 32 held atoms of the slab's 70 (Ir₆₅F₅), in a periodic cell of 10.84 by 10.84 Å at 120° (1.02 nm²) that is 22.5 Å high.", "dft": "Plane-wave PAW DFT, with a cutoff of 570 eV (around which the plane waves fade out), a 3×3 mesh of k-points shifted from Γ by 0.5 and 0.5 of a step, Gaussian smearing of 0.2 eV and a dipole correction. Each gas is one molecule in a box, at the same cutoff. Structures were converged on r²SCAN+rVV10's own forces, to 0.03 eV/Å unless a doubt says otherwise, by our optimiser, in which a learned potential only chooses the next point. Each energy is then a single point with a search for lower electronic states, magnetic ones included. The values in rev-vdW-DF2 and RPBE are such single points on r²SCAN+rVV10's structures, and not those methods' own minima or saddles. RPBE has no dispersion term, so can put a state that dispersion binds, as it does a large adsorbed molecule, far too high.", "search": "Paths were searched with the potential PET-MAD (PET-MAD-S 1.6, learned from r²SCAN without spin), with D3(BJ) added. From 6 choices of reacting atoms it relaxed 383 poses with the bonds half made, tried to climb from 18 of them to saddles, and drove the bonds from 40 other starts, and found 57 paths, repeats included. The choices were of these sorts: with F pulled along the terrace; with F pulled off the terrace. 8 of the lowest paths were then tried in DFT. The record gives the lowest, preferring those without side reactions. Each saddle has a negative curvature in DFT, and was followed down on both sides. A lower path, or another reaction altogether, may exist. Beside those counts, a second search from 52 new starts, with another learned potential, offered DFT three further paths. The path that is given came from it. A further search with the first potential set a terrace's F down all around the group, and pulled it in from 4 places where it came to rest. That gave no path, or none that looked clearly better, for DFT to follow. The path leaves out a move of over 1 Å on the terrace. So a learned potential tried 262 hops, turns and uptakes, in search of a whole route, with any minima that the terrace's symmetry or an exchange of like atoms relates taken as one. DFT sized 1 route, by a few steps of relaxation at new minima, and across the proposed modes of new saddles.", "zero_point_terms": "They are harmonic, from the vibrations of 7 atoms at and around the reacting bonds, with all the others held.", "warnings": "The optimiser's points go through the program's interface for dynamics, which can warn of a trajectory's energy whenever the search jumps to an unrelated structure. A real change of electronic state at a given structure shows against its single point, and is then listed as a doubt."}, "known_errors": ["This sort of step hasn't been checked against measurements. In a related check of 14 measured bonds of H, O, Cl and I atoms to metals, r²SCAN+rVV10 overbound by a mean 12% (28% in the four with a halogen), where RPBE erred by 5%.", "In 25 such steps whose site and path were searched again, from other seeds and harder, the barrier moved by a mean 0.09 eV (16%). It fell by 0.1 to 0.2 eV in four, and rose by 0.1 to 0.5 eV in six. ", "Energies are electronic ones, extrapolated to no smearing, with no zero-point, thermal or entropy terms and no spin–orbit coupling. They hold for this slab and coverage, and the slab's size wasn't varied for this case.", "The adatom stands for one that a step edge, an ion or earlier etching has supplied, and the cost of making it isn't included. Real metals often etch through a thicker reacted layer, or as dimers and trimers, which weren't calculated.", "In tests on other adsorbates, a slab of six planes bound them more strongly than this one, by a mean 0.11 eV in r²SCAN+rVV10 (5% for CO)."], "doubts": ["The leaving molecule has an open shell, for which semilocal DFT without spin–orbit coupling is less sure. That bears only on the energies to the gas.", "Some of these results are doubtful; see the notes after them."], "reacting_bonds": {"mechanism_searched": "The adatom binds one more F, which may also stay bound to the terrace. The path ends at the adsorbed IrF₂, if that has a minimum, and the desorption is then given only as an energy.", "bonds_to_form": ["Ir65–F69"]}, "outcome": "One saddle was found on the path. The step's largest rise is from the surface before the step to the products apart. The path's end is barely a minimum, and would hardly last. The barrier counts from before a move of 4.7 Å to the path's start, whose own saddle wasn't located. At the path's end the new ligand is on 1 terrace atom.", "values": [{"quantity": "barrier", "definition": "The energy of the saddle less that of the surface before the step. The path itself starts 0.40 eV above the latter, and no saddle between those two was converged.", "eV": {"r²SCAN+rVV10": 0.73, "rev-vdW-DF2": 0.71, "RPBE": 0.67}, "agreement": "The slab's 2 methods with dispersion span 0.02 eV, or 3% of r²SCAN+rVV10's value.", "zero_point_term_to_add_eV": {"r²SCAN+rVV10": -0.01}}, {"quantity": "reverse barrier", "definition": "The energy of the saddle less that of the path's end.", "eV": {"r²SCAN+rVV10": 0.02, "rev-vdW-DF2": 0.0, "RPBE": -0.02}, "agreement": "The slab's 2 methods with dispersion span 0.02 eV.", "zero_point_term_to_add_eV": {"r²SCAN+rVV10": 0.0}}, {"quantity": "largest rise", "definition": "Each method's own largest rise from one state to a later one, between the reactants and the products, among the states that it calculated. In r²SCAN+rVV10 it's from the surface before the step to the products apart.", "eV": {"r²SCAN+rVV10": 4.34, "rev-vdW-DF2": 4.34, "RPBE": 3.13}, "agreement": "The slab's 2 methods with dispersion span 0.00 eV, or 0% of r²SCAN+rVV10's value.", "zero_point_term_to_add_eV": {"r²SCAN+rVV10": -0.03}}, {"quantity": "reaction energy", "definition": "The energy of the products apart less that of the surface before the step. It's negative where the step releases energy. The surface after is the lowest of 4 relaxed forms.", "eV": {"r²SCAN+rVV10": 4.34, "rev-vdW-DF2": 4.34, "RPBE": 3.13}, "agreement": "The slab's 2 methods with dispersion agree on the sign, and span 0.00 eV, or 0% of r²SCAN+rVV10's value. RPBE, without dispersion, has the same sign as r²SCAN+rVV10.", "zero_point_term_to_add_eV": {"r²SCAN+rVV10": -0.03}}, {"quantity": "reaction energy before anything leaves", "definition": "The energy of the path's end less that of the surface before the step. The path's end may not be the adsorbed product's lowest form.", "eV": {"r²SCAN+rVV10": 0.71, "rev-vdW-DF2": 0.71, "RPBE": 0.69}, "agreement": "The slab's 2 methods with dispersion agree on the sign, and span 0.00 eV, or 0% of r²SCAN+rVV10's value. RPBE, without dispersion, has the same sign as r²SCAN+rVV10.", "zero_point_term_to_add_eV": {"r²SCAN+rVV10": -0.01}}, {"quantity": "desorption energy of what leaves", "definition": "The energy of the products apart less that of the path's end. It includes the surface's relaxation afterwards, and no barrier to it was searched for. The path's end may not be the adsorbed product's lowest form.", "eV": {"r²SCAN+rVV10": 3.63, "rev-vdW-DF2": 3.63, "RPBE": 2.44}, "agreement": "The slab's 2 methods with dispersion agree on the sign, and span 0.00 eV, or 0% of r²SCAN+rVV10's value. RPBE, without dispersion, has the same sign as r²SCAN+rVV10.", "zero_point_term_to_add_eV": {"r²SCAN+rVV10": -0.02}}, {"quantity": "reaction energy to the lowest adsorbed product found", "definition": "The energy of the lowest adsorbed product found, less that of the surface before the step. It came from a later check, which compared the minima that DFT had already met with any new ones that a learned potential proposed and DFT relaxed. No path to it is given. In it the adatom is on 2 terrace atoms, and has F at 1.98 Å (on 1 terrace atom) and F at 1.99 Å (on 1 terrace atom). r²SCAN+rVV10 chose that product, and in RPBE the path's end is lower.", "eV": {"r²SCAN+rVV10": 0.55}}, {"quantity": "desorption energy from the lowest adsorbed product found", "definition": "The energy of the products apart less that of this adsorbed product. No barrier to it was searched for. r²SCAN+rVV10 chose that product, and in RPBE the path's end is lower.", "eV": {"r²SCAN+rVV10": 3.79, "rev-vdW-DF2": 3.71}}], "rate_constants": {"about": "log₁₀ of rates in s⁻¹ over one saddle at one site, by harmonic transition-state theory. Each takes its method's energies, and r²SCAN+rVV10's quantum vibrations of the atoms that the zero-point terms cover, with those under 50 cm⁻¹ raised to that. The spread is that of the methods with dispersion. It isn't the whole error, since tunnelling, other paths, anharmonic motion and the other atoms' entropy are left out. None is given where a barrier is too low for the theory, or from a molecule that the method binds by under 3kT. They haven't been checked against measurements, and aren't rates of growth or etching.", "tables": [{"of": "From the surface before the step over the saddle. The products lie above this saddle, so the whole step can be far slower.", "rates": [{"celsius": 25, "log10_per_second": {"r²SCAN+rVV10": 0.2, "rev-vdW-DF2": 0.5, "RPBE": 1.2}, "spread_in_decades": 0.3}, {"celsius": 250, "log10_per_second": {"r²SCAN+rVV10": 5.5, "rev-vdW-DF2": 5.6, "RPBE": 6.1}, "spread_in_decades": 0.1}, {"celsius": 600, "log10_per_second": {"r²SCAN+rVV10": 8.3, "rev-vdW-DF2": 8.4, "RPBE": 8.6}, "spread_in_decades": 0.1}]}]}, "notes": ["In the surface after the step the other adsorbed F atoms are in the lowest arrangement that was relaxed for this record, so the energies to the gas include their rearranging.", "rev-vdW-DF2's values are less sure, since the program warned of the leaving gas (changed orbitals)."], "states": {"about": "All of these are r²SCAN+rVV10's, unless a key names another method. An atom's number is its place in the cell, and a bonded neighbour is any atom within about 1.3 times the sum of the covalent radii, which at a saddle can be a mere contact. Energies count from the surface before the step, with any arriving gas far away. An imaginary wavenumber is from DFT's curvature along a direction that the optimiser's model gave, so its size is a lower limit. Atoms' moments are Hirshfeld's. Where a molecule has no bound empty level, its LUMO is a state of its box. A d band's centre is taken from 10 eV below the Fermi level to 5 eV above. The dipole is the whole cell's, and is positive where its positive end is on top.", "in_order": [{"state": "the surface before the step", "is": "a minimum", "energy_eV": 0.0, "lengths_Å": {"Ir65–F69": 5.64}, "bonded_neighbours_Å": {"Ir65": "F66 1.84, Ir56 2.43, Ir52 2.43, Ir53 2.44", "F69": "Ir61 1.92"}, "bader_charges_e": {"Ir65": 0.62, "F69": -0.54}, "work_function_eV": 6.94, "d_band_centres_from_the_fermi_level_eV": {"Ir65": -2.26}, "dipole_e_Å": -0.72}, {"state": "the path's start", "is": "a minimum", "energy_eV": 0.4, "lengths_Å": {"Ir65–F69": 3.07}, "other_bonds_since_the_reactants": "Ir52–F69, Ir57–Ir65 and Ir59–F70 formed, and Ir52–Ir65, Ir57–F70 and Ir61–F69 parted"}, {"state": "the saddle", "is": "a saddle", "energy_eV": 0.73, "lengths_Å": {"Ir65–F69": 2.14}, "imaginary_wavenumber_per_cm": 39, "bonded_neighbours_Å": {"Ir65": "F66 1.86, F69 2.14, Ir56 2.38, Ir53 2.38, Ir57 2.84, Ir52 3.00", "F69": "Ir52 2.09, Ir65 2.14"}, "bader_charges_e": {"Ir65": 0.77, "F69": -0.56}, "moments_muB": {"cell": 0.48, "Ir65": 0.32, "F69": 0.02}, "work_function_eV": 6.98, "dipole_e_Å": -0.75, "other_bonds_since_the_reactants": "Ir52–F69, Ir57–Ir65 and Ir59–F70 formed, and Ir52–Ir65, Ir57–F70 and Ir61–F69 parted"}, {"state": "the path's end", "is": "a minimum", "energy_eV": 0.71, "lengths_Å": {"Ir65–F69": 2.03}, "bonded_neighbours_Å": {"Ir65": "F66 1.86, F69 2.03, Ir56 2.40, Ir53 2.40, Ir52 2.67", "F69": "Ir65 2.03, Ir52 2.18"}, "bader_charges_e": {"Ir65": 0.8, "F69": -0.54}, "work_function_eV": 6.95, "dipole_e_Å": -0.74, "other_bonds_since_the_reactants": "Ir52–F69 and Ir59–F70 formed, and Ir57–F70 and Ir61–F69 parted"}, {"state": "the surface after the step", "is": "a minimum", "work_function_eV": 6.52, "dipole_e_Å": -0.49}, {"state": "the leaving gas", "is": "a molecule of IrF₂", "lengths_Å": {"Ir65–F69": 1.84}, "bonded_neighbours_Å": {"Ir65": "F66 1.84, F69 1.84", "F69": "Ir65 1.84"}, "bader_charges_e": {"Ir65": 1.13, "F69": -0.56}, "moments_muB": {"molecule": 3.0, "Ir65": 2.49, "F66": 0.25, "F69": 0.25}, "homo_lumo_gap_eV": {"r²SCAN+rVV10": 0.99}}]}, "structures": {"about": "Positions in Å of the reacting groups and the atoms that hold them, with the vacuum along +z. The minima and saddles are r²SCAN+rVV10's. The slab is periodic in its plane, so two bonded atoms may be printed a cell apart.", "the path's start": "Ir52 1.33 3.90 12.61; Ir53 2.72 6.31 12.65; Ir56 4.11 3.89 12.66; Ir57 5.46 6.29 12.67; Ir65 4.05 5.46 14.52; F66 4.06 5.47 16.37; F69 1.38 3.93 14.53", "the saddle": "Ir52 1.34 3.90 12.66; Ir53 2.72 6.42 12.57; Ir56 4.20 3.84 12.57; Ir57 5.40 6.25 12.69; Ir65 3.44 5.12 14.43; F66 3.89 5.37 16.22; F69 1.61 4.06 14.73", "the path's end": "Ir52 1.31 3.89 12.66; Ir53 2.72 6.41 12.58; Ir56 4.19 3.85 12.59; Ir57 5.41 6.26 12.62; Ir65 3.05 4.89 14.41; F66 3.50 5.15 16.21; F69 1.33 3.91 14.85"}, "notes_on_the_results": {"doubts": ["By the path's start, Ir59–F70 formed too. The equation doesn't show that, and the energies include it.", "The single point of the saddle has a force of 0.19 eV/Å, where the run that made its structure had 0.02. That run had no spin, and the single point has moments."]}, "run_times": ["search for an adatom's site with the learned potential PET-MAD and D3(BJ), 2 runs (70 atoms): 610 to 657 s each on 16 vCPUs (AMD EPYC).", "r²SCAN+rVV10 relaxation, with the learned potential PET-MAD choosing the steps, 14 runs (67 to 70 atoms): 137 to 676 s each on 16 vCPUs (AMD EPYC, AMD EPYC 9755, Intel Xeon).", "r²SCAN+rVV10 single point, with a search for lower electronic states, 16 runs (67 to 70 atoms): 610 to 3,397 s each on 16 vCPUs (AMD EPYC, AMD EPYC 9755, Intel Xeon, Intel Xeon Platinum 8375C).", "r²SCAN+rVV10 relaxations of a molecule in the DFT code, from several shapes and spins (3 atoms): 2,427 s on 8 vCPUs (AMD EPYC).", "starts for a second search with the learned potential PET-MAD and D3(BJ), 2 runs (70 atoms): 97 to 105 s each on 8 vCPUs (Intel Xeon).", "searches for saddles and their ends with a learned potential, and not DFT, 7 runs (70 atoms): 25 to 129 s each on one shared H100.", "single points on a second search's paths with the learned potential PET-MAD and D3(BJ), 2 runs (70 atoms): 32 to 43 s each on 4 vCPUs (Intel Xeon).", "search for the step's paths with the learned potential PET-MAD and D3(BJ), 2 runs (70 atoms): 479 to 671 s each on 16 vCPUs (AMD EPYC, Intel Xeon).", "r²SCAN+rVV10 search for saddles and their ends in the DFT code, with the learned potential PET-MAD choosing the steps (70 atoms): 2,908 s on 16 vCPUs (AMD EPYC).", "relaxations with the learned potential PET-MAD and D3(BJ) (67 atoms): 308 s on 8 vCPUs (AMD EPYC).", "r²SCAN+rVV10 relaxation of a molecule in the DFT code, with the learned potential PET-MAD choosing the steps, 2 runs (3 atoms): 199 to 393 s each on 8 vCPUs (AMD EPYC, Intel Xeon).", "r²SCAN+rVV10 single point of a molecule in the DFT code, with a search for lower electronic states, 2 runs (3 atoms): 53 to 260 s each on 8 vCPUs (Intel Xeon).", "rev-vdW-DF2 single point of a molecule in the DFT code, with a search for lower electronic states (3 atoms): 223 s on 8 vCPUs (AMD EPYC 9755).", "RPBE single point of a molecule in the DFT code, with a search for lower electronic states (3 atoms): 72 s on 8 vCPUs (AMD EPYC 9755).", "rev-vdW-DF2 single point, with a search for lower electronic states, 2 runs (70 atoms): 423 to 626 s each on 16 vCPUs (AMD EPYC 9755, Intel Xeon 6975P-C).", "RPBE single point, with a search for lower electronic states, 2 runs (70 atoms): 428 to 761 s each on 16 vCPUs (AMD EPYC 9755, Intel Xeon 6975P-C).", "rev-vdW-DF2 single points on 3 structures in the DFT code, with a search for lower electronic states (70 atoms): 2,478 s on 16 vCPUs (AMD EPYC 9755).", "RPBE single points on 3 structures in the DFT code, with a search for lower electronic states (70 atoms): 1,834 s on 16 vCPUs (AMD EPYC 9755).", "r²SCAN+rVV10 force constants by finite differences in the DFT code, 4 runs (67 to 70 atoms): 1,830 to 3,323 s each on 16 vCPUs (AMD EPYC, AMD EPYC 9755, Intel Xeon).", "r²SCAN+rVV10 force constants by finite differences in the DFT code (3 atoms): 554 s on 8 vCPUs (AMD EPYC 9755).", "search for paths from an adatom's other sides with the learned potential PET-MAD and D3(BJ) (70 atoms): 1,137 s on 16 vCPUs (AMD EPYC).", "relaxations with a learned potential, and not DFT (70 atoms): 1 s on one shared H100.", "r²SCAN+rVV10 rough relaxation of a proposed saddle across its mode in the DFT code, with the learned potential PET-MAD choosing the steps, 7 runs (70 atoms): 163 to 366 s each on 16 vCPUs (AMD EPYC 9755).", "r²SCAN+rVV10 rough relaxation of a proposed minimum in the DFT code, with the learned potential PET-MAD choosing the steps, 6 runs (70 atoms): 159 to 201 s each on 16 vCPUs (AMD EPYC 9755)."]}